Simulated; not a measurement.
{"formula": "InS", "space_group": "R-3m", "property": "electronic permittivity and Born charges", "method": {"name": "HSE06 perturbation theory, with the ions held, on the structure from r²SCAN+rVV10", "program": "dft", "known_error": "In our tests of HSE06 on 19 crystals without moments, the electronic permittivity was typically 2% from the measured one, and at worst 35% too low."}, "notes": ["Those differ slightly, which adds to the error of any difference between the runs, and can by itself fail a check.", "The indices and the reflectance, at normal incidence, hold well below the gap and above the vibrations, and the polarisability is by Clausius and Mossotti's relation. A single permittivity is a mean over directions, and the single index and the reflectance follow from the mean electronic permittivity. The principal indices are listed lowest first, and the birefringence is their spread.", "Tensors have x along a and y in the plane of a and b, and a Born tensor is that of the atom at its site's listed position, with a row for each direction of the field.", "The structure's stability wasn't tested in HSE06.", "The remaining notes are on the crystal's structure and ground state.", "The gap in r²SCAN+rVV10 is typically 20 to 30% too narrow, by our tests."], "caution": "Some of these results are doubtful; see the notes after them.", "values": {"electronic_permittivity": 5.95, "refractive_index": 2.44, "principal_refractive_indices": [2.346, 2.485, 2.485], "birefringence": 0.138, "reflectance_below_the_gap": 0.175, "electronic_polarisability_Å3_per_formula_unit": 7.86, "electronic_permittivity_tensor": [[6.17, 0, 0], [0, 6.17, 0], [0, 0, 5.51]], "born_charges_e": [{"site": "In", "mean": 2.07, "tensor": [[2.46, 0, 0], [0, 2.46, 0], [0, 0, 1.27]]}, {"site": "S", "mean": -2.07, "tensor": [[-2.46, 0, 0], [0, -2.46, 0], [0, 0, -1.27]]}]}, "structure": {"cell": {"a": 3.875, "c": 24.407}, "sites": [["In", "6c", 0, 0, 0.0572], ["S", "6c", 0, 0, 0.2284]], "relaxed_in": "r²SCAN+rVV10", "starting_structure": "a guess, made by putting other elements into another crystal's structure, and relaxing or resizing it with learned potentials"}, "ground_state": {"method": "r²SCAN+rVV10", "program": "dft", "energy_above_hull_meV_per_atom": 18, "magnetic_order": "none"}, "notes_on_the_results": {"notes": ["The field's k-mesh was a little too coarse. So HSE06's response is corrected by two thirds of the change that r²SCAN shows from that mesh to a converged one, since HSE06's electronic permittivity changed by about that share in our tests. Uncorrected, the mean electronic permittivity is 5.86.", "Where the gap without exact exchange is narrow or closed, as it is here, HSE06's electronic permittivity can be far off.", "The remaining notes are on the crystal's structure and ground state.", "The crystal lies 18 meV per atom above another structure of this formula, a measured one (COD 1540925) in space group Pnnm."]}, "run_times": {"this_property": ["HSE06 single point (4 atoms, 100 k-points): 8 s on 16 vCPUs (AMD EPYC).", "HSE06 DFPT permittivity and Born charges with their ground state (4 atoms, 100 k-points): 8.3 min on 16 vCPUs (AMD EPYC).", "r²SCAN DFPT permittivity and Born charges with their ground state (4 atoms, 100 k-points): 52 s on 4 vCPUs (AMD EPYC).", "r²SCAN DFPT permittivity and Born charges with their ground state (4 atoms, 256 k-points, 1,372-point k-mesh for the density and further k-points of its own for the field's response): 85 s on 4 vCPUs (AMD EPYC).", "Together these used 2.4 vCPU-hours."]}}